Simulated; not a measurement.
{"title": "A matched pair for the selective deposition of Mo: MoO₂Cl₂, with hexyne as the inhibitor, on Ru(0001) and on HfO₂", "precursor": "MoO₂Cl₂ [dichlorodioxomolybdenum]", "inhibitor": "hexyne [3-hexyne]", "co-reactant": "H₂ [hydrogen]", "series": ["Selective deposition: MoO₂Cl₂ [dichlorodioxomolybdenum], after hexyne [3-hexyne], on two surfaces. The first is each member in turn, and the second is amorphous HfO₂ with 6.7 OH per nm²", "Selective deposition: each precursor, after hexyne [3-hexyne], on two surfaces. The first is bare Ru(0001), and the second is amorphous HfO₂ with 6.7 OH per nm²", "Selective deposition: MoO₂Cl₂ [dichlorodioxomolybdenum], after each inhibitor, on two surfaces. The first is bare Ru(0001), and the second is amorphous HfO₂ with 6.7 OH per nm²"], "method": "Plane-wave PAW DFT, on periodic slabs. Learned potentials quenched any glass and proposed the poses and paths, and r²SCAN+rVV10 refined the lowest, so it gives the structures, bond lengths and charges. The other functionals' energies are single points on those structures, with hybrids only where the slab has a gap. A lower pose or path may exist, and only a few sorts of first reaction were searched. On a layer those were up to three sorts at what is left of the surface, and one attack on the inhibitor.", "known_errors": "Such calculations failed our test of whether they predict a measured selectivity. A kinetic rule, which we fixed beforehand, turned their energies into a call of growth on one surface, on the other, or with no selectivity. It was right for 22 of 50 published cases (44%), where always saying “no selectivity” is right for 25. Of the 25 selective cases it got 6 and had 3 backwards, and it called 9 of the other 25 selective. Where all the functionals agreed it was right for 19 of 38. On 24 further cases it got 11, as does that same guess. This tests the slabs, the energies and that rule together, and says nothing of any one energy's accuracy. The simpler comparisons of rates that are given here weren't tested themselves, and neither they nor the methods' agreement should be read as a forecast of whether or where a film grows. Each surface is one small, ideal patch, which is taken to stay as it is. A rate is that of the most reactive site that was found, however scarce, so a face with few such sites can seem as reactive as one with many. Steps, grain boundaries, dirt, later reactions, the precursor's decomposition in the gas and the growth of nuclei are left out, so a ratio of first steps' rates isn't a film's selectivity. This method's transition states missed our check against measurements: r²SCAN+rVV10 put 18 of 19, mostly of small molecules on silicon and metals, lower against the gas than experiments do, and was off by 0.38 eV on average (76% of their mean size, or 3.7 decades in a rate at 250 °C), and rev-vdW-DF2 by 0.30 eV (59%). A second check judged r²SCAN+rVV10's mean errors by pass marks that we fixed beforehand. Its measurements are mostly of small molecules, and its desorptions mostly of weakly bound ones, near 200 K. The 55 free-energy barriers to desorption from metals were 22% off, mostly too high, which passes, but is no better than guessing one value for all (rev-vdW-DF2 was 30% off, mostly too low, and misses). Without Au and Ag r²SCAN+rVV10's error is 32%, which would miss. The 31 on bare oxides and graphite were 18% off, which passes (rev-vdW-DF2 was 29% off, and misses). The 20 prefactors of desorption were 1.5 decades off, mostly too high, which only just passes, but is no better than guessing one value for all. The 16 free-energy barriers to a first reaction on metals were 26% off, mostly too low, which misses (rev-vdW-DF2 was 26% off, mostly too low, and misses). The 14 free-energy barriers to a layer's decomposition on metals were 51% off, mostly too high, which misses, and is no better than guessing one value for all (rev-vdW-DF2 was 50% off, and misses). The worst was four times too high, in a perfect layer that left its fragments no free site, and 3 more layers gave no value. The 10 chances that a precursor reacts at a collision were 4.2 decades off, too high in 8, which misses, and is no better than guessing one value for all (rev-vdW-DF2 was 4.0 decades off, too high in 8, and misses). About half of those references are our estimates from the dose that saturates a face, whereas the calculation is for its best site. The 12 chances that H₂ or CH₄ reacts at a collision with a metal were 1.6 decades off, too high in 12, which passes (rev-vdW-DF2 was 1.0 decades off, too high in 10, and passes). The 43 full layers' densities were 27% off, which misses. On metals the outcome was right for 42 of 43 molecules that react on heating, and 18 of 27 that leave whole, which misses. Another 5 of its slowest cases hadn't ended. No rate was checked for a precursor of Mo, Ru or Hf, on a native oxide, or for any precursor on a layer.", "definitions": "Energies are electronic ones, in eV, with no zero-point term. A binding energy, a top and a reaction energy count from the surface and the molecule apart, and are negative where they lie lower. A reaction's top is its highest saddle, or what stands in for one, and its products may lie higher still. Its barrier is that top above the whole molecule's bound state, as it's given. No barrier was searched between that state and the gas or a path's start, so the desorption barrier is taken as the binding's size. A reaction's values are those of the site where its path was followed, and its product may lie lower at another. A table of the fastest reaction's rates takes each method's own fastest at each temperature. But on a layer each reaction's way in from the gas was followed too, and gives the top where it's the harder step. A layer's loss counts from the intact layer, with any co-reactant apart. It's that of one of the better-held molecules, so a weaker one may go sooner, and the last ones later. A method that has no value for it is given r²SCAN+rVV10's in the fates. Those and the uptakes are a freshly dosed layer's, before any co-reactant. A star marks what is bound to the surface, and ·H a molecule or ligand that has taken up a hydrogen.", "rates": {"about": "Rates are by transition-state theory, from each named method's energies on r²SCAN+rVV10's structures, with a value for each temperature. The spread is the range of the methods' logarithms. rev-vdW-DF2 and optB88-vdW are close kin, so their agreement shows little. Gases are ideal, with their translation, rigid rotation, symmetry number and spin. Calculated vibrations are r²SCAN+rVV10's harmonic ones, of the whole molecule and of the surface's light atoms that it engages. A small imaginary one counts as real, and any under 50 cm⁻¹ is raised to that. Vibrations from the clean face are r²SCAN+rVV10's harmonic ones for the same sort of state without the inhibitor, so they leave out any entropy that crowding takes. Estimated vibrations come from a rule of ours, which turns a gas's rigid motions into soft vibrations and is fitted to calculated ones, so their prefactors are only typical ones. On 919 calculated states, most of them outside that fit, it misses the free energy's thermal part by 12% on average (about 13-fold in a rate at 280 °C), and by far more with bulky ligands, so it's shifted to match a like calculated state where there is one. Every site is taken to cover 0.2 nm², to match the calculated one, to ignore its neighbours and to trap each molecule that strikes it while it's empty. Desorption follows from that by detailed balance. “At once” marks a constant over kT/h, about 10¹³ s⁻¹, where this theory fails and no spread is given. A reaction's rate is how fast an unreacted site is converted for good, if that were its only reaction. A product can fall back until its by-product leaves, or until a further step uses it up, which is assumed to take a second. Only the time that a site spends unreacted is counted, so a rate can exceed that step's. A reaction with no barrier, whose product lies below the bound molecule, is taken straight from the gas, with no wait as that molecule, so its rate is an upper limit. A layer's group that leaves as a molecule counts as lost only once it's in the gas. An H atom that splits off an arriving molecule on a metal is assumed not to return. The rate includes the wait for a molecule, so it can't exceed the collisions, and methods that all reach that limit may still differ on the barrier. Tunnelling, other conformers and a weakly bound molecule's free gliding are left out, so the spread isn't the whole error. These are single steps on an ideal face, and not rates of growth.", "celsius": [250, 400, 550], "pressures_Pa": {"precursor": 10, "inhibitor": 100, "co-reactant": 100}}, "surfaces": {"Ru(0001)": {"is": "bare Ru(0001)", "work_function_eV": {"r²SCAN+rVV10": 5.15}}, "HfO₂": {"is": "amorphous HfO₂ with 6.7 OH per nm²", "note": "This is one patch of 1.2 nm² of one glass, whose sites differ from each other and from other patches'.", "slab's_band_edges_from_the_vacuum_eV": {"r²SCAN+rVV10": {"highest_filled": -5.69, "lowest_empty": -1.4}, "HSE06-D3(BJ)": {"highest_filled": -6.39, "lowest_empty": -1.07}}}}, "precursor_on_the_clean_surfaces": {"Ru(0001)": {"cell": "1.01 nm², 64 atoms before the gas, 3×3 k-points and 540 eV", "doubts": ["Some of these results are doubtful; see the notes after them."], "whole_molecule": {"held_by": "3 bonds between its Mo and the face's Ru, 2 bonds between its O and the face's Ru and 4 bonds between its Cl and the face's Ru", "shortest_distances_Å": {"its Mo to the face's Ru": 2.47, "its O to the face's Ru": 2.05, "its Cl to the face's Ru": 2.52}, "its_most_stretched_bond": "Mo–Cl, by 22%", "bader_charge_of_the_bound_molecule_e": -1.21, "binding_energy_eV": {"r²SCAN+rVV10": -3.66, "rev-vdW-DF2": -3.06, "optB88-vdW": -2.98, "spread": "0.68 eV (19%)"}, "vibrations": "calculated", "desorption": {"log10_prefactor_per_second_at_400_C": 17.5, "log10_rate_constant_per_second": {"r²SCAN+rVV10": [-16.5, -8.9, -4.1], "rev-vdW-DF2": [-10.8, -4.5, -0.5], "optB88-vdW": [-10.0, -3.8, 0.0], "spread": [6.5, 5.1, 4.1]}}}, "fastest_reaction_by_r²SCAN+rVV10_at_400_C": {"equation": "MoO₂Cl₂ → MoO₂Cl* + Cl*", "doubts": ["Some of these results are doubtful; see the notes after them."], "sort": "scission of its Mo–Cl bond", "bader_charge_of_the_gas's_atoms_at_its_end_e": -0.96, "reaction_energy_eV": {"r²SCAN+rVV10": -4.22, "rev-vdW-DF2": -3.64, "optB88-vdW": -3.57, "spread": "0.65 eV (15%)"}, "vibrations": "calculated", "notes_on_the_results": {"doubts": ["No barrier was found on the path to its product, so its rate is an upper limit.", "Its reaction energy is that of a lower form of the product, to which no way was calculated."]}}, "other_reactions": [{"equation": "MoO₂Cl₂ → MoOCl* + O* + Cl*, in which further bonds part too", "doubts": ["Some of these results are doubtful; see the notes after them."], "r²SCAN+rVV10": {"reaction_energy_eV": -3.7}, "notes_on_the_results": {"doubts": ["At 400 °C its product mostly falls back.", "One of its bonds parts where no saddle was located, so its saddle is that of another stage.", "Its saddle is very loose, or another motion's.", "Bonds other than its own changed too, and the energies include that."]}}], "notes_on_the_results": {"doubts": ["The bound molecule has a bond far longer than in the gas (Mo–Cl, by 22%), so it's only loosely called whole."]}}, "HfO₂": {"cell": "1.19 nm², 105 atoms before the gas, 1×1 k-points and 540 eV", "doubts": ["Some of these results are doubtful; see the notes after them."], "whole_molecule": {"held_by": "2 bonds between its Mo and the face's O, 1 bond between its O and the face's Hf, 1 hydrogen bond between its Cl and the face's H and 1 hydrogen bond between its O and the face's H", "shortest_distances_Å": {"its Mo to the face's O": 2.07, "its O to the face's Hf": 2.21, "its Cl to the face's H": 2.14}, "its_most_stretched_bond": "Mo–Cl, by 9%", "bader_charge_of_the_bound_molecule_e": -0.22, "binding_energy_eV": {"r²SCAN+rVV10": -1.92, "rev-vdW-DF2": -1.5, "optB88-vdW": -1.7, "HSE06-D3(BJ)": -1.88, "ωB97M-V": -1.86, "spread": "0.42 eV (22%)"}, "vibrations": "calculated", "desorption": {"log10_prefactor_per_second_at_400_C": 18.1, "log10_rate_constant_per_second": {"r²SCAN+rVV10": [0.8, 4.7, 7.1], "rev-vdW-DF2": [4.8, 7.8, 9.7], "optB88-vdW": [3.0, 6.4, 8.5], "HSE06-D3(BJ)": [1.3, 5.0, 7.4], "ωB97M-V": [1.4, 5.1, 7.5], "spread": [4.0, 3.1, 2.6]}}}, "fastest_reaction_by_r²SCAN+rVV10_at_400_C": {"equation": "O–H* + MoO₂Cl₂ → O–MoO₂Cl* + HCl", "doubts": ["Some of these results are doubtful; see the notes after them."], "sort": "exchange of its Cl with the face's O–H", "lengths_at_its_top_Å": {"O–H, parting": 1.37, "H–Cl, forming": 1.44, "Mo–O, forming": 1.89}, "reaction_energy_with_the_by_product_in_the_gas_eV": {"r²SCAN+rVV10": -1.02, "rev-vdW-DF2": -0.77, "optB88-vdW": -0.89, "HSE06-D3(BJ)": -1.1, "ωB97M-V": -1.01, "spread": "0.33 eV (32%)"}, "the_same_with_the_product_settled_to_a_lower_form_which_the_rates_do_not_use_eV": {"r²SCAN+rVV10": -1.22, "rev-vdW-DF2": -0.93, "optB88-vdW": -1.05, "HSE06-D3(BJ)": -1.31, "ωB97M-V": -1.21, "spread": "0.38 eV (31%)"}, "desorption_barrier_of_the_by_product_eV": {"r²SCAN+rVV10": 0.36, "rev-vdW-DF2": 0.33, "optB88-vdW": 0.36, "HSE06-D3(BJ)": 0.38, "ωB97M-V": 0.28, "spread": "0.10 eV (28%)"}, "vibrations": "calculated", "log10_prefactor_per_second_at_400_C": 12.4, "notes_on_the_results": {"doubts": ["An approximate top stands in for its transition state, so its rate is rough.", "Its top is a saddle that a separate search of ours found, and wasn't converged again here."]}}, "other_reactions": [{"equation": "MoO₂Cl₂ → MoO₂Cl* + Cl*", "doubts": ["Some of these results are doubtful; see the notes after them."], "r²SCAN+rVV10": {"reaction_energy_eV": -1.87}, "notes_on_the_results": {"doubts": ["At 400 °C its product mostly falls back.", "One of its bonds parts where no saddle was located, so its saddle is that of another stage.", "Its saddle is very loose, or another motion's."]}}, {"equation": "O–H* + MoO₂Cl₂ → O–MoOCl₂(OH)*", "doubts": ["Some of these results are doubtful; see the notes after them."], "r²SCAN+rVV10": {"reaction_energy_eV": -1.96}, "notes_on_the_results": {"doubts": ["At 400 °C its product mostly falls back.", "Its reaction energy is that of a lower form of the product, to which no way was calculated."]}}], "notes_on_the_results": {"doubts": ["D3's coefficients for Mo switch near these structures, by a step of about 0.09 eV for each such atom, so HSE06-D3(BJ)'s values are less sure."]}}}, "inhibitor_on_the_clean_surfaces": {"Ru(0001)": {"cell": "1.01 nm², 64 atoms before the gas, 3×3 k-points and 510 eV", "whole_molecule": {"held_by": "6 bonds between its C and the face's Ru", "shortest_distances_Å": {"its C to the face's Ru": 2.1}, "its_most_stretched_bond": "C–C, by 18%", "bader_charge_of_the_bound_molecule_e": -0.62, "binding_energy_eV": {"r²SCAN+rVV10": -3.57, "rev-vdW-DF2": -3.21, "optB88-vdW": -3.04, "spread": "0.53 eV (15%)"}, "vibrations": "calculated", "desorption": {"log10_prefactor_per_second_at_400_C": 18.5, "log10_rate_constant_per_second": {"r²SCAN+rVV10": [-15.5, -7.9, -3.1], "rev-vdW-DF2": [-12.0, -5.2, -0.9], "optB88-vdW": [-10.4, -3.9, 0.1], "spread": [5.1, 4.0, 3.2]}}}, "fastest_reaction_by_r²SCAN+rVV10_at_400_C": {"equation": "hexyne → C₆H₉* + H*, by C–H scission", "doubts": ["Some of these results are doubtful; see the notes after them."], "sort": "scission of one of its C–H bonds", "lengths_at_its_top_Å": {"C–H, parting": 1.59}, "bader_charge_of_the_gas's_atoms_at_its_end_e": -0.98, "reaction_energy_eV": {"r²SCAN+rVV10": -3.83, "rev-vdW-DF2": -3.44, "optB88-vdW": -3.21, "spread": "0.62 eV (16%)"}, "vibrations": "calculated", "log10_prefactor_per_second_at_400_C": 13.3, "notes_on_the_results": {"doubts": ["By r²SCAN+rVV10 at 400 °C its H could return within a second, so its rate holds only if that H is carried off.", "Its reaction energy is that of a lower form of the product, to which no way was calculated."]}}}, "HfO₂": {"cell": "1.19 nm², 105 atoms before the gas, 1×1 k-points and 540 eV", "whole_molecule": {"held_by": "no bond or hydrogen bond, going by distances", "shortest_distances_Å": {"its C to the face's Hf": 2.91}, "bader_charge_of_the_bound_molecule_e": 0.02, "binding_energy_eV": {"r²SCAN+rVV10": -0.95, "rev-vdW-DF2": -0.77, "optB88-vdW": -1.01, "HSE06-D3(BJ)": -1.05, "ωB97M-V": -1.04, "spread": "0.28 eV (29%)"}, "vibrations": "calculated", "desorption": {"log10_prefactor_per_second_at_400_C": 16.7, "log10_rate_constant_per_second": {"r²SCAN+rVV10": [8.8, 10.6, 11.7], "rev-vdW-DF2": [10.6, 12.0, 12.8], "optB88-vdW": [8.3, 10.2, 11.3], "HSE06-D3(BJ)": [7.9, 9.9, 11.1], "ωB97M-V": [8.0, 10.0, 11.2], "spread": [2.7, 2.1, 1.7]}}}, "fastest_reaction_by_r²SCAN+rVV10_at_400_C": {"equation": "O–H* + hexyne → O–(hexyne·H)*", "doubts": ["Some of these results are doubtful; see the notes after them."], "sort": "addition of the face's O–H across its C≡C bond", "lengths_at_its_top_Å": {"O–H, parting": 0.99, "O–H, forming": 1.73, "O–C, forming": 2.08}, "bader_charge_of_the_gas's_atoms_at_its_end_e": 0.55, "reaction_energy_eV": {"r²SCAN+rVV10": -1.93, "rev-vdW-DF2": -1.78, "optB88-vdW": -1.92, "HSE06-D3(BJ)": -2.05, "ωB97M-V": -1.83, "spread": "0.27 eV (14%)"}, "vibrations": "calculated", "log10_prefactor_per_second_at_400_C": 10.8, "notes_on_the_results": {"doubts": ["Its top is that of an earlier step, on the one way that DFT traced back from its path's start, and another way might be lower."]}}}}, "inhibitor_layers": {"Ru(0001)": {"form": "a layer of C₆H₉ from hexyne, held by C–Ru bonds (hexyne → C₆H₉* + ½ H₂)", "molecules_in_the_cell": 5, "molecules_per_nm2": 3.2, "height_Å": 4.8, "bonds_to_the_face": {"C–Ru": {"for_each_molecule": 6.4, "mean_Å": 2.18}}, "share_of_the_face_hidden_from_above": 0.94, "widest_opening_from_above_Å": 0.9, "widest_opening_with_one_missing_Å": 1.8, "energy_of_adding_the_first_eV": {"r²SCAN+rVV10": -3.16, "rev-vdW-DF2": -2.88, "optB88-vdW": -2.71, "spread": "0.45 eV (14%)"}, "loss_by_H₂": {"equation": "C₆H₉* + H₂ → hexyne + H*", "doubts": ["Some of these results are doubtful; see the notes after them."], "note": "Its top isn't given, as no sound one was located.", "reaction_energy_with_the_by_product_in_the_gas_eV": {"r²SCAN+rVV10": 1.73, "rev-vdW-DF2": 1.53, "optB88-vdW": 1.47, "spread": "0.26 eV (15%)"}, "vibrations": "calculated", "log10_rate_per_molecule_per_second": {"r²SCAN+rVV10": [-7.6, -3.5, -1.1], "rev-vdW-DF2": [-5.5, -2.1, 0.1], "optB88-vdW": [-4.9, -1.6]}, "notes_on_the_results": {"doubts": ["One of its bonds parts where no saddle was located, so its saddle is that of another stage.", "The layer is crowded, in that its weakest molecule gains 1.7 eV less than a lone one in r²SCAN+rVV10. Any one molecule's loss can relieve that, so a fast loss may only thin the layer."]}}}, "HfO₂": {"no_layer": "No layer was built, since by r²SCAN+rVV10 the whole molecule leaves within a second even at 100 °C, and no reaction that was found would leave a lasting product within an hour at 1 kPa and up to 400 °C."}}, "precursor_on_a_full_layer": {"Ru(0001)": {"cell": "1.57 nm², with 175 atoms in the slab and its layer, 2×2 k-points and a cutoff of 540 eV", "not_searched": ["No attack on the inhibitor was searched, since none of the usual sorts suits it and this precursor."], "whole_molecule": {"held_by": "no bond or hydrogen bond, going by distances", "shortest_distances_Å": {"its O to an inhibitor's H": 2.49}, "height_of_its_Mo_above_the_undisturbed_layer's_highest_heavy_atom_Å": 2.2, "bader_charge_of_the_bound_molecule_e": -0.38, "binding_energy_eV": {"r²SCAN+rVV10": -0.68, "rev-vdW-DF2": -0.56, "optB88-vdW": -0.72, "spread": "0.16 eV (24%)"}, "vibrations": "estimated", "desorption": {"log10_prefactor_per_second_at_400_C": 16.4, "log10_rate_constant_per_second": {"r²SCAN+rVV10": [11.2, 12.4, 13.1], "rev-vdW-DF2": [12.4, "at once", "at once"], "optB88-vdW": [10.9, 12.1, 12.9], "spread": [1.5, null, null]}}}, "other_reactions": [{"equation": "MoO₂Cl₂ → MoO₂Cl* + Cl*", "r²SCAN+rVV10": {"reaction_energy_eV": -0.07}, "notes_on_the_results": {"doubts": ["It rises to its products, with no saddle.", "At 400 °C its product mostly falls back."]}}]}}, "precursor_on_a_layer_with_one_molecule_missing": {"Ru(0001)": {"cell": "1.57 nm², with 160 atoms in the slab and its layer, 2×2 k-points and a cutoff of 540 eV", "not_searched": ["No attack on the inhibitor was searched, since none of the usual sorts suits it and this precursor."], "whole_molecule": {"held_by": "no bond or hydrogen bond, going by distances", "shortest_distances_Å": {"its Mo to an inhibitor's H": 3.16}, "height_of_its_Mo_above_the_undisturbed_layer's_highest_heavy_atom_Å": 2.1, "bader_charge_of_the_bound_molecule_e": -0.33, "binding_energy_eV": {"r²SCAN+rVV10": -0.57, "rev-vdW-DF2": -0.47, "optB88-vdW": -0.63, "spread": "0.16 eV (28%)"}, "vibrations": "estimated", "desorption": {"log10_rate_constant_per_second": {"r²SCAN+rVV10": [12.3, "at once", "at once"], "rev-vdW-DF2": ["at once", "at once", "at once"], "optB88-vdW": [11.7, 12.8, "at once"]}}}}}, "comparison": {"about": "These are calculated steps on ideal slabs, and no forecast of whether or where a film grows, even where the methods agree. A rule that we built on such steps called 22 of 50 published cases of selective deposition rightly (44%), where always saying “no selectivity” gets 25. What follows comes from the same states as the rates above. The precursor's uptake is how often an empty site gains it for at least a second. Where the bound molecule stays that long, every collision is assumed to count, less any that a calculated saddle before that state turns back. Otherwise it's the collisions times the chance of its likeliest reaction that leaves its central atom there. It has a range where a product can fall back or carry that atom off, or where the whole molecule, if it ignored its neighbours, would fill most sites but leaves within a second, as the further step that uses that state up takes a second or no time. Where r²SCAN+rVV10 has a by-product leave within that second, its calculated exit is the further step, and gives no range. By our own criterion the inhibitor stays where a lone molecule takes the layer's form within 100 s at 100 Pa, and then can't return to the gas within a second. A form that loses an H to a metal, or an acidic one to a bare metallic nitride's N or a metal's adsorbed O (whose hop to the metal is assumed), stays instead unless it's over 0.2 eV uphill in free energy, with that H adsorbed or gone as H₂ at 0.1 Pa, and always where we lack the H's energy. The layer is then taken to be complete, unless heat removes one of its molecules, or takes one over the top of a scission on a metal (other than a β hydrogen's), within a second, which may only thin it, and the precursor then has no rate. Nor has it where a form that wouldn't last crosses such a top, or loses one of two fragments other than H, sooner than it returns to the gas. Otherwise, where no form stays the surface is taken to be clean, though a few molecules may still break there, and where only another form does, whose layer wasn't calculated, the precursor has no rate. A layer is full by our own cut-off on what a further molecule gains, and a missing molecule's site is as it was before the inhibitor came. Further bonds, cross-links and reactions of a molecule's leftover ligands are left out, and only a few sorts of loss were searched. A form that has given off a by-product is assumed not to return, though on a hydroxylated oxide it might, by taking a neighbouring OH's proton.", "the_inhibitor's_fate": {"Ru(0001)": {"note": "These leave out its decomposition, which has no calculated rate.", "r²SCAN+rVV10": ["stays unless it decomposes", "stays unless it decomposes", "stays unless it decomposes"], "rev-vdW-DF2": ["stays unless it decomposes", "stays unless it decomposes", "stays unless it decomposes"], "optB88-vdW": ["stays unless it decomposes", "stays unless it decomposes", "stays unless it decomposes"]}, "HfO₂": {"r²SCAN+rVV10": ["reacts too slowly to stay", "reacts too slowly to stay", "reacts too slowly to stay"], "rev-vdW-DF2": ["reacts too slowly to stay", "reacts too slowly to stay", "reacts too slowly to stay"], "optB88-vdW": ["reacts too slowly to stay", "reacts too slowly to stay", "reacts too slowly to stay"], "HSE06-D3(BJ)": ["reacts too slowly to stay", "reacts too slowly to stay", "reacts too slowly to stay"], "ωB97M-V": ["reacts too slowly to stay", "reacts too slowly to stay", "reacts too slowly to stay"]}}, "log10_of_the_precursor's_uptake_on_Ru(0001)_over_that_on_HfO₂": {"without the inhibitor": {"r²SCAN+rVV10": [0.0, 0.0, 0.0], "rev-vdW-DF2": [0.0, 0.0, 0.1], "optB88-vdW": [0.0, 0.0, 0.0], "spread": [0.0, 0.0, 0.1]}}, "at_400_C": {"the inhibitor": "By r²SCAN+rVV10, on Ru(0001) the inhibitor stays unless it decomposes, and on HfO₂ it reacts too slowly to stay. On Ru(0001) no rate is given for the layer's loss by heat.", "without the inhibitor": "By r²SCAN+rVV10, on Ru(0001) the precursor binds by 3.7 eV and stays, and is assumed to be taken up at every collision, which is an upper limit, as any barrier on its way in is left out. On Ru(0001) its bound state already has a bond far longer than in the gas, and so is partly reacted. On HfO₂ the precursor is taken up by reacting (O–H* + MoO₂Cl₂ → O–MoO₂Cl* + HCl), at very roughly 10^4 s⁻¹. On HfO₂ the top is approximate, so the rate is rough. Its calculated uptake is within tenfold on the two by all 3 methods. It's over 1 s⁻¹ on both by all 3 methods."}}}